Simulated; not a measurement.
{"series": "TaI* → Ta* + I* on TaSi₂(10-12)", "what_changes": "the layer that covers the face", "about": "These values are gathered from the members' own records, and the series may have further members that aren't given here. A pair of members is compared in the methods that have both. The methods disagree on it if two put it in opposite orders, each by more than any stated margin, and it's otherwise too close to tell if one is within that margin. Signs are counted likewise. A percentage is null where the mean size is within the margin. Agreement between methods doesn't show that they're right.", "quantities": [{"quantity": "the top above the reactants, in eV", "methods_and_checks": ["Plane-wave PAW DFT. rev-vdW-DF2 made the structures and vibrations, from starts that learned potentials proposed, and r²SCAN+rVV10, optB88-vdW and RPBE are single points on those structures. optB88-vdW is close kin to rev-vdW-DF2, so their agreement shows little. RPBE has no dispersion, so it binds large fragments too weakly, to the slab and to each other. A star marks what is adsorbed. Energies are electronic, with no zero-point energy unless they say so. PET-MAD ran with D3 dispersion. A covered cell keeps its whole layer, and no barrier to getting through that is counted. Against 15 barriers of small molecules on Ru, Rh, Ir and NiAl, derived from measurements (three are those of functionals that match molecular beams, one of them RPBE), the mean absolute error was 0.41 eV (46% of the mean size) in rev-vdW-DF2, 0.50 (55%) in r²SCAN+rVV10, 0.35 (39%) in optB88-vdW and 0.16 (18%) in RPBE. On average rev-vdW-DF2 put the 7 from the gas 0.56 eV (77%) too low, the 5 splittings on the surface 0.29 eV (31%) too low and the 3 recombinations 0.28 eV (22%) too high. In rev-vdW-DF2, 29 differences between them of over 0.2 eV (0.87 on average) were 58% off, and 86% had the right sign. So rev-vdW-DF2 missed our pass mark (0.2 eV and 25%, with differences under 50% off and 85% right in sign). RPBE met it. Trends between faces are barely tested. No measured case had a halogen, a precursor or a large ligand, or was on Mo or a silicide. That check is of clean faces. Among spectators only two values were checked, water's binding among O on Ru and CO's barrier to burning among O on Rh (with 0.44 of a layer, against the measured 0.5), and the mean absolute error was 0.18 eV (20% of the mean size) in rev-vdW-DF2, 0.33 (37%) in r²SCAN+rVV10, 0.18 (21%) in optB88-vdW and 0.27 (30%) in RPBE. These are too few for a pass."], "members": [{"member": "none", "rev-vdW-DF2": 1.49, "r²SCAN+rVV10": 1.58, "optB88-vdW": 1.46, "RPBE": 1.83}, {"member": "Si*, 24 in the cell, or 15.7 a nm²", "note": "Its own record lists doubts. ", "r²SCAN+rVV10": 0.98, "optB88-vdW": 0.95, "RPBE": 0.83}]}]}